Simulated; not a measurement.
{"formula": "CaPdPtIn2", "space_group": "P4/nmm", "property": "optical response and colour of a metal", "method": {"name": "r²SCAN", "program": "dft", "known_error": "In our tests on 21 metals, its reflectance near 633 nm missed the measured one by 4 percentage points in the median, but by 19 to 28 in copper, TiN and AuAl₂, and in an earlier test by 38 in VN."}, "notes": ["The spectrum is that of independent particles, without local fields or spin–orbit coupling. The free electrons' damping isn't calculated, but taken as 0.1 eV. The transitions between bands are smeared by 0.1 eV, and their lifetimes, which would smooth peaks and dips, are left out.", "A reflectance is a flat surface's at normal incidence, and the colour is that of its mirror reflection in daylight. They and ε are means over polarisations. The film is free-standing and has that mean ε, and the sunlight is AM1.5G. The sphere is far smaller than the wavelength, and a value for a range is a mean over photon energy.", "The lowest plasmon is taken as the first energy at which ε₁ rises through zero with an ε₂ under 2, or under 5 if that zero is sharp. The strongest peak of energy loss can lie far higher. Over 8 eV ε₁ often grazes zero, so the plasmon can be many eV wide, and another zero could have counted. Its energy hasn't been tested against measurement."], "values": {"unscreened_plasma_energy_of_free_electrons_eV": 4.27, "least_unscreened_plasma_energy_over_polarisations_eV": 3.75, "polarisation_of_plasmon_and_onset": "across c", "lowest_plasmon_eV": 10.18, "interband_onset_eV": null, "reflectance_percent": {"450 nm": 51, "550 nm": 65, "633 nm": 69, "650 nm": 69}, "permittivity_at_633_nm": {"ε1": -12, "ε2": 12}, "interband_ε2": {"0.5 eV": 76, "0.75 eV": 63, "1 eV": 43, "1.25 eV": 31, "1.5 eV": 22, "2 eV": 11, "3 eV": 6.4, "5 eV": 5.0}, "plasmonic_quality_−ε1/ε2_at_633_nm": 0.97, "colour_CIELAB": {"L*": 84, "a*": -2, "b*": 12, "C*": 12}, "sunlight_absorbed_by_an_opaque_piece_percent": 32, "daylight_through_a_10_nm_film_percent": 38, "width_of_hyperbolic_range_eV": 0.0, "absorption_of_a_small_sphere_in_water_um2_per_um3": {"400 to 700 nm": 29, "700 to 1350 nm": 4.4}, "mean_interband_ε2_from_800_to_2500_nm": 45}, "structure": {"origin_choice": 2, "cell": {"a": 4.302, "c": 11.896}, "sites": [["Ca", "2c", 0.25, 0.25, 0.2626], ["Pd", "2a", 0.75, 0.25, 0], ["Pt", "2c", 0.25, 0.25, 0.6447], ["In", "2b", 0.75, 0.25, 0.5], ["In", "2c", 0.25, 0.25, 0.8673]], "relaxed_in": "r²SCAN", "starting_structure": "a calculated one from the Open Quantum Materials Database"}, "ground_state": {"method": "r²SCAN", "program": "dft", "energy_above_hull_meV_per_atom": 67, "magnetic_order": "none"}, "notes_on_the_results": {"notes": ["The free electrons' plasma energy is 4.27 eV (4.5 across c and 3.8 along c). The plasmon is given for light polarised across c, where the crystal conducts best. That polarisation's ε₁ first rises through zero at 5.86 eV, but with an ε₂ of 3.7 that is too damped to count as a plasmon. With such a loss a zero counts only if its width is under a fifth of its energy, and this one's width is 3.86 eV. The lowest zero that is sharp, or has little loss, is the plasmon at 10.18 eV.", "For light polarised across c, the ε₂ of the transitions between bands is already over 1 at 0.3 eV, the lowest energy that is looked at, so no onset is given. A clear window, in which it stays under 1 just above the plasmon, is looked for only where the plasmon lies under 5 eV.", "At 633 nm, by axis, ε is −8.5 + 13i across c and −18 + 10i along c. Depending on the polarisation, it reflects 63% across c and 81% along c, a contrast of 18 points.", "The absorption of a small sphere of it in water has no strong, clear peak between 0.5 and 5 eV, but rises to 89 μm² per μm³ by 5 eV. The sphere's plasmon needs ε₁ near −3.5 and a small ε₂.", "From 5.87 eV to 6.67 eV, ε₁ is negative for one polarisation and positive for another, and that is the widest of several such stretches. But to count as hyperbolic it has to be larger in size than ε₂ in both, and no such range is 0.05 eV wide. Within that stretch it comes nearest at 6.32 eV, where ε is 0.52 + 3.9i across c and −0.66 + 2.3i along c."]}, "run_times": {"this_property": ["r²SCAN single point with independent-particle optics (10 atoms, 294 k-points, 147-point k-mesh for the optics, 169 bands, k·p interpolation between the k-points): 79 s on 4 vCPUs (AMD EPYC)."]}}